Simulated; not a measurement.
{"formula": "CaLaSi", "space_group": "Pnma", "property": "magnetic moments under pressure", "method": {"name": "r²SCAN, from cells of slightly less and more volume with the shape and atoms relaxed, at 0 K", "program": "dft", "known_error": "In our tests of r²SCAN on three strongly magnetic metals, the net moment's fall with pressure was within 12% of the measured one in two of them, but three times too small in YFe₂, and in 29 crystals whose d ln m/d ln V was 1 or more, another meta-GGA found no magnetic order in half, and typically differed by a factor of two in the rest."}, "notes": ["The remaining notes are on the crystal's structure and ground state.", "r²SCAN can give a metal moments that are too large, or that the real one lacks, and can choose the wrong order."], "structure": {"cell": {"a": 8.036, "b": 4.565, "c": 9.43}, "sites": [["Ca", "4c", 0.1439, 0.25, 0.0637], ["La", "4c", 0.0305, 0.25, 0.6655], ["Si", "4c", 0.2608, 0.25, 0.3698]], "relaxed_in": "r²SCAN", "starting_structure": "a calculated one from the Alexandria database"}, "values": {"log_moment_slope_with_log_volume": 0.59, "hydrostatic_bulk_modulus_GPa": 48.5}, "ground_state": {"method": "r²SCAN", "program": "dft", "energy_above_hull_meV_per_atom": 56, "magnetic_order": "ferromagnetic"}, "notes_on_the_results": {"notes": ["With 2% less and more volume (steps of 0.02 in ln V), and the shape and atoms relaxed, in the same magnetic order, the pressure changes by +1.00 and −0.94 GPa, which is a bulk modulus of 48.5 GPa. Each 1% of volume changes a by 0.31%, b by 0.30% and c by 0.38%.", "The integral of the spin density's size, which is 0.38 μB per atom, changes by −1.23% when squeezed and by +1.15% when stretched, so d ln m/d ln V is 0.59. The net moment changes by −0.005 and +0.004 μB per formula unit."]}, "run_times": {"this_property": ["r²SCAN relaxation in a fixed cell, 8 runs (12 atoms, 270 k-points, spin-polarised): from 21 s (3 steps) to 2.0 min (4 steps) on 16 vCPUs, summing to 7.3 min."]}}